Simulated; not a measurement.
{"formula": "LiAu2", "space_group": "Cmcm", "property": "electric field gradients and quadrupole couplings", "method": {"name": "r²SCAN", "program": "dft", "known_error": "These runs use's own PAW data, which differ from the ground state's."}, "notes": ["The gradients are for atoms at rest. Vzz is the tensor's principal value of largest size. A coupling is the size of eQVzz/h, for the isotope's tabulated quadrupole moment Q (Stone, IAEA, INDC(NDS)-0833, 2021). A site's number counts its element's sites in the structure's order.", "Spin–orbit coupling is left out, which can move the gradients at and beside Au. In our tests it moved some heavy elements' by next to nothing, and Bi's in Bi₂Se₃ by over half."], "caution": "Some of these results are doubtful; see the notes after them.", "structure": {"cell": {"a": 3.881, "b": 12.376, "c": 4.025}, "sites": [["Li", "4c", 0, 0.0901, 0.25], ["Au", "4c", 0, 0.4228, 0.25], ["Au", "4c", 0, 0.746, 0.25]], "relaxed_in": "r²SCAN", "starting_structure": "a calculated one from the Open Quantum Materials Database"}, "values": {"sites": {"Li": {"Vzz_1e21_V_per_m2": -0.05, "asymmetry": 0.67, "isotope": "7Li", "quadrupole_coupling_size_MHz": 0.048, "highest_NQR_line_MHz": 0.026}, "Au1": {"Vzz_1e21_V_per_m2": 22.3, "asymmetry": 0.48, "Vzz_axis": "along a", "isotope": "197Au", "quadrupole_coupling_size_MHz": 294, "highest_NQR_line_MHz": 153}, "Au2": {"Vzz_1e21_V_per_m2": 12.6, "asymmetry": 0.36, "Vzz_axis": "along b", "isotope": "197Au", "quadrupole_coupling_size_MHz": 167, "highest_NQR_line_MHz": 85.5}}}, "ground_state": {"method": "r²SCAN", "program": "dft", "energy_above_hull_meV_per_atom": 1, "magnetic_order": "none"}, "notes_on_the_results": {"notes": ["By Löwdin's projections in the DFT code, Au1's d orbitals hold 9.81 electrons, and dxy + dx²−y² − (dxz + dyz)/2 − dz² is −0.03, with z along the axis of Vzz; Au2's d orbitals hold 9.77 electrons, and dxy + dx²−y² − (dxz + dyz)/2 − dz² is −0.03, with z along the axis of Vzz. These counts move charge from anions to cations, so they compare only between sites with like neighbours, and to about 0.03 electron. A positive imbalance makes Vzz more positive, but uneven p orbitals, which aren't counted, often outweigh it.", "The gradient at Au1 and Au2 is less sure than the known error says. Those of linear gold(I) were 11 to 38% too small, and those of square-planar gold(III) up to 1.9 mm/s off, most of all where the measured one is near zero.", "At Li, a coarser mesh of k-points may change the gradient by up to a quarter, or by 0.04 × 10²¹ V/m² where it is small."]}, "run_times": {"this_property": ["r²SCAN single point with electric field gradients (6 atoms, 4,200 k-points): 52 s on 4 vCPUs (Intel Xeon).", "r²SCAN single point with electric field gradients on a coarser k-mesh as a check (6 atoms, 1,944 k-points): 41 s on 4 vCPUs (Intel Xeon).", "r²SCAN single point (6 atoms, 900 k-points): 30 s on 4 vCPUs (Intel Xeon).", "Together these used 8.2 vCPU-minutes."]}}